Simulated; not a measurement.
{"formula": "Sr2Ru2CP2", "space_group": "C2/m", "property": "electric field gradients and quadrupole couplings", "method": {"name": "r²SCAN", "program": "dft", "known_error": "In our tests on 74 crystals, 83 quadrupole couplings of various elements lay typically 10% from the measured ones, and within 25% four times in five, though small ones can be far off."}, "notes": ["The gradients are for atoms at rest. Vzz is the tensor's principal value of largest size. A coupling is the size of eQVzz/h, for the isotope's tabulated quadrupole moment Q (Stone, IAEA, INDC(NDS)-0833, 2021)."], "caution": "Some of these results are doubtful; see the notes after them.", "structure": {"cell": {"a": 11.229, "b": 3.987, "c": 7.14, "beta": 123.79}, "sites": [["Sr", "4i", 0.4376, 0, 0.6805], ["Ru", "4i", 0.1871, 0, 0.0698], ["C", "2a", 0, 0, 0], ["P", "4i", 0.1928, 0, 0.7466]], "relaxed_in": "r²SCAN", "starting_structure": "a calculated one from the Alexandria database"}, "values": {"sites": {"Sr": {"Vzz_1e21_V_per_m2": 3.13, "asymmetry": 0.28, "isotope": "87Sr", "quadrupole_coupling_size_MHz": 23.1, "highest_NQR_line_MHz": 3.82}, "Ru": {"Vzz_1e21_V_per_m2": 1.87, "asymmetry": 0.86, "Vzz_axis": "at 49° to its shortest bond (to C)", "isotope": "101Ru", "quadrupole_coupling_size_MHz": 20.8, "highest_NQR_line_MHz": 5.63}, "C": {"Vzz_1e21_V_per_m2": -3.31, "asymmetry": 0.3}, "P": {"Vzz_1e21_V_per_m2": -2.44, "asymmetry": 0.95}}}, "ground_state": {"method": "r²SCAN", "program": "dft", "energy_above_hull_meV_per_atom": 30, "magnetic_order": "none"}, "notes_on_the_results": {"notes": ["By Löwdin's projections, Ru's d orbitals hold 7.28 electrons, and dxy + dx²−y² − (dxz + dyz)/2 − dz² is −0.04, with z along the axis of Vzz. These counts move charge from anions to cations, so they compare only between sites with like neighbours, and to about 0.03 electron. A positive imbalance makes Vzz more positive, but uneven p orbitals, which aren't counted, often outweigh it.", "At Sr, C and P, a coarser mesh of k-points may change the gradient by up to a quarter, or by 0.04 × 10²¹ V/m² where it is small.", "Where the asymmetry is near 1, Vzz's sign and axis say little."]}, "run_times": {"this_property": ["r²SCAN single point with electric field gradients, 2 runs (7 atoms): 16 s (1,536 k-points) and 28 s (3,267 k-points) on 16 vCPUs (AMD EPYC).", "r²SCAN single point (7 atoms, 720 k-points): 9 s on 16 vCPUs (AMD EPYC).", "Together these used 14 vCPU-minutes."]}}